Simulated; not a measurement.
{"formula": "Ba3BiP", "space_group": "P2_1/c", "property": "effective masses", "method": {"name": "r²SCAN+rVV10 without spin–orbit coupling or phonons, as the bare bands' conductivity masses, averaged over each edge's carriers at 300 K", "program": "The DFT code and BoltzTraP2 26.3.1", "known_error": "Without spin–orbit coupling, masses in compounds of Tl, Pb, Bi, Po or At can be far off, and in our tests on two lead chalcogenides were about four times the measured ones or more."}, "notes": ["A carrier's mass is the harmonic mean over directions.", "The distance to the next band is the least at one k-point, among the states within 0.1 eV of the edge.", "Spin–orbit coupling on its heavy atoms can change the masses markedly.", "Coordinates of k are in the reciprocal axes of the conventional cell.", "The remaining notes are on the crystal's structure and ground state.", "With spin–orbit coupling a gap in r²SCAN+rVV10 is usually too narrow, so it needn't be nearer the real one than the gap without."], "caution": "The crystal's structure or ground state is in some doubt; see the notes after the results.", "structure": {"cell": {"a": 9.707, "b": 8.993, "c": 9.406, "beta": 100.88}, "sites": [["Ba", "4e", 0.0425, 0.0044, 0.2165], ["Ba", "4e", 0.2552, 0.6091, 0.0757], ["Ba", "4e", 0.3703, 0.2083, 0.9771], ["Bi", "4e", 0.4038, 0.5655, 0.7613], ["P", "4e", 0.0654, 0.2148, 0.5156]], "relaxed_in": "r²SCAN+rVV10", "starting_structure": "a calculated one from the Alexandria database"}, "values": {"electron_mass_mₑ": 0.41, "electron_masses_by_direction_mₑ": {"at 9° from [101]": 0.34, "at 7° from [10−1]": 0.37, "along b": 0.59}, "electron_density_of_states_mass_mₑ": 0.38, "effective_density_of_conduction_states_at_300_K_per_cm3": 5.8e+18, "conduction_bottom_at": "Γ", "distance_to_the_next_conduction_band_eV": 0.0, "hole_mass_mₑ": 2.0, "hole_masses_by_direction_mₑ": {"along c": 1.5, "along b": 1.6, "normal to the bc plane": 4.5}, "hole_density_of_states_mass_mₑ": 5.2, "effective_density_of_valence_states_at_300_K_per_cm3": 3e+20, "valence_top_at": "near k = (0.17, 0.28, 0.23)", "distance_to_the_next_valence_band_eV": 0.0}, "ground_state": {"method": "r²SCAN+rVV10", "program": "dft", "energy_above_hull_meV_per_atom": 35, "magnetic_order": "none"}, "notes_on_the_results": {"notes": ["The remaining notes are on the crystal's structure and ground state.", "The crystal lies 35 meV per atom above another structure of this formula, one built by analogy with a form of Ca₃BiP, in space group Pnma.", "Spin–orbit coupling narrows the gap in r²SCAN+rVV10 little, if at all. In our tests on such compounds of Pb, Bi or Po, that gap was typically 20 to 30% narrower than HSE06's, which may itself be too wide."]}, "run_times": {"this_property": ["r²SCAN+rVV10 single point with band energies, 7 runs (20 atoms, 36 k-points): from 10 s (bands at 1 k-point) to 80 s (bands at 320 k-points) on 16 vCPUs (AMD EPYC), summing to 5.5 min.", "BoltzTraP2, band interpolation and Boltzmann transport (20 atoms, 12 bands, 701 irreducible k-points): 18 s on 4 vCPUs (AMD EPYC).", "Together these used 88 vCPU-minutes."]}}